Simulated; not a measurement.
{"formula": "Ag4SiTe5", "space_group": "I4", "property": "plasma frequency and Fermi velocity", "method": {"name": "r²SCAN+rVV10", "program": "The DFT code and BoltzTraP2 26.3.1", "known_error": "In our tests on 28 metals, its plasma frequencies missed the measured ones by 13% in the median and were mostly too high, most of all in the magnets Fe and FeSn, at 1.7 and 2.6 times the measured."}, "notes": ["BoltzTraP2 interpolated the bands from 352 irreducible k-points. The sums over the Fermi surface are at 300 K, without spin–orbit coupling. The plasma frequency is Drude's, unscreened. All electrons are taken to have one mean free path λ, which isn't calculated. Correlations that make electrons heavier are left out."], "values": {"plasma_frequency_eV": 3.65, "rms_fermi_velocity_1e5_m_per_s": 6.17, "resistivity_times_mean_free_path_1e-16_ohm_m2": 23.6, "lowest_plasma_frequency_eV": 3.31, "highest_plasma_frequency_eV": 4.25, "resistivity_times_mean_free_path_along_best_axis_1e-16_ohm_m2": 18.3, "resistivity_times_mean_free_path_along_worst_axis_1e-16_ohm_m2": 27.6}, "structure": {"cell": {"a": 9.194, "c": 5.798}, "sites": [["Ag", "8c", 0.1077, 0.2913, 0], ["Si", "2a", 0, 0, 0.4578], ["Te", "2a", 0, 0, 0.0127], ["Te", "8c", 0.0765, 0.2846, 0.5021]], "relaxed_in": "r²SCAN+rVV10", "starting_structure": "a calculated one from the Alexandria database"}, "ground_state": {"method": "r²SCAN+rVV10", "program": "dft", "energy_above_hull_meV_per_atom": 59, "magnetic_order": "none"}, "notes_on_the_results": {"notes": ["The plasma frequency is 3.31 eV in the ab plane and 4.25 along c, with a root mean square of 3.65. On their own k-mesh, these sums have 0.33 states per eV and atom at the Fermi level.", "The resistivity times λ is 27.6 × 10⁻¹⁶ Ω m² in the ab plane and 18.3 along c, with a harmonic mean of 23.6."]}, "run_times": {"this_property": ["r²SCAN+rVV10 single point with band energies, 5 runs (10 atoms, 180 k-points): from 8 s (bands at 50 k-points) to 77 s (bands at 320 k-points) on 16 vCPUs, summing to 3.7 min.", "BoltzTraP2, band interpolation and Boltzmann transport, 3 runs (10 atoms, 5 bands): from 3 s (50 irreducible k-points) to 4 s (352 irreducible k-points) on 4 vCPUs (AMD EPYC), summing to 11 s.", "Together these used 60 vCPU-minutes."]}}